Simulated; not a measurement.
{"formula": "SrNiUSe3", "space_group": "Cmcm", "property": "effective masses", "method": {"name": "r²SCAN without spin–orbit coupling or phonons, as the bare bands' conductivity masses, averaged over each edge's carriers at 300 K", "program": "The DFT code and BoltzTraP2 26.3.1"}, "notes": ["A carrier's mass is the harmonic mean over directions.", "The distance to the next band is the least at one k-point, among the states within 0.1 eV of the edge.", "A density-of-states mass is that of one band with both spins which would hold as many carriers.", "The moments are held in their order, which a real crystal may have lost at 300 K. Another order, even of nearly the same energy, can halve or double a heavy mass.", "In reality an actinide's 5f bands are much changed by spin–orbit coupling and by correlation, which are left out, so the figures for any edge that is made of them are only a rough guide.", "Coordinates of k are in the reciprocal axes of the conventional cell.", "The remaining notes are on the crystal's structure and ground state.", "A partly filled 5f shell has several states in r²SCAN, and a calculation can end in one that is up to 0.1 eV per atom above the lowest, with another gap and another ranking of the magnetic orders.", "The ground state's moments on uranium are the spins alone, without the orbital moments that spin–orbit coupling brings. The real moments on uranium, and their order, may be quite different, or they may vanish.", "r²SCAN puts the filled 5f levels of uranium too high and the empty ones too low, so the real gap may be much wider than r²SCAN's.", "r²SCAN can choose the wrong magnetic order, or give one to a crystal that really has none."], "caution": "Some of these results are doubtful; see the notes after them.", "values": {"electron_mass_mₑ": 4.8, "electron_masses_by_direction_mₑ": {"along c": 2.8, "along a": 4.0, "along b": 43}, "electron_density_of_states_mass_mₑ": 6.6, "effective_density_of_conduction_states_at_300_K_per_cm3": 4.3e+20, "conduction_bottom_at": "near k = (0.22, 0.11, 0)", "distance_to_the_next_conduction_band_of_its_spin_eV": 0.0, "distance_to_the_conduction_bottom_of_the_other_spin_eV": 0.48, "hole_mass_mₑ": 2.2, "hole_masses_by_direction_mₑ": {"along a": 1.9, "along b": 2.2, "along c": 2.8}, "hole_density_of_states_mass_mₑ": 2.2, "effective_density_of_valence_states_at_300_K_per_cm3": 8.1e+19, "valence_top_at": "zone-boundary point k = (0, 1, 0)", "distance_to_the_next_valence_band_of_its_spin_eV": 0.03, "distance_to_the_valence_top_of_the_other_spin_eV": 0.31}, "structure": {"cell": {"a": 4.052, "b": 13.565, "c": 10.585}, "sites": [["Sr", "4c", 0, 0.253, 0.25], ["Ni", "4c", 0, 0.5263, 0.25], ["U", "4a", 0, 0, 0], ["Se", "4c", 0, 0.9258, 0.25], ["Se", "8f", 0, 0.3605, 0.5745]], "relaxed_in": "r²SCAN", "starting_structure": "a calculated one from the Alexandria database"}, "ground_state": {"method": "r²SCAN", "program": "dft", "energy_above_hull_meV_per_atom": 47, "magnetic_order": "ferrimagnetic", "kind_of_order_is_decided_in_this_method": false}, "notes_on_the_results": {"notes": ["HSE06 puts the conduction bottom at zone-boundary point k = (0, 1, 0), so the electrons' masses may differ from these.", "HSE06 puts the valence top at Γ, so the holes' masses may differ from these.", "The gap of these bands, 0.29 eV, is well under HSE06's, 0.97, so their edges may be other states than the real ones, or have other shapes.", "The real crystal may be a metal, without these band edges.", "The remaining notes are on the crystal's structure and ground state.", "The magnetic order is undecided, since the lowest states are too close to rank with confidence.", "The gap depends on the order: in r²SCAN and on the same k-points, another state, with opposed spins and no net moment, has a gap that is 0.10 eV wider."], "on_the_method": {"known_error": "We have no test on magnets or on bands as narrow as its electrons', whose masses depend strongly on the functional, and whose real carriers often hop as small polarons."}}, "run_times": {"this_property": ["r²SCAN single point with band energies, 7 runs (12 atoms, 144 k-points, spin-polarised): from 10 s (bands at 2 k-points) to 63 s (bands at 320 k-points) on 16 vCPUs, summing to 4.4 min.", "BoltzTraP2, band interpolation and Boltzmann transport (12 atoms, 16 bands, 663 irreducible k-points): 22 s on 4 vCPUs (AMD EPYC).", "Together these used 71 vCPU-minutes."]}}